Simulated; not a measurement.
{"formula": "Sr(NO3)2", "space_group": "Pa-3", "property": "point defect", "of": {"defect": "O vacancy"}, "method": {"name": "DD-RSH-CAM supercell at one k-point, with the atoms held where r²SCAN left them after a search in PBEsol, and corrected for its size", "program": "VASP 6.6.1, with our DFT code for the band gap and the permittivities, and pydefect 0.10.1 for the correction", "known_error": "Seven anion vacancies' levels were 0.2 eV from measured ones on average."}, "notes": ["Charges from +2 to −2 were calculated, in a supercell of 72 atoms whose images lie 11.0 Å apart. There, at one mean-value k-point, away from Γ, VASP relaxed eight defect structures with PBEsol, and then, with r²SCAN, the best at each charge that the defect held. A relaxation stops, often at its first step in the second functional, once it is predicted to gain under 4 meV more in the first or 8 meV in the second, and that gain is counted. One that runs out of steps may have up to 50 meV left. The size correction (after Kumagai and Oba) uses a static permittivity of 5.6.", "VASP then ran DD-RSH-CAM on four of the defect's structures and on the perfect cell, with the atoms held. Those are the states that were stable in r²SCAN or might become so, and the hybrid hasn't tested any other charge. The valence-band top is the perfect cell's highest level, moved by r²SCAN's step from its k-point to the true top, and the gap of 9.3 eV is DD-RSH-CAM's by our DFT code. DD-RSH-CAM's share of exact exchange falls from 100% at short range to 40% at long range, which is the inverse of the crystal's electronic permittivity, and is half way between at 0.3 Å.", "The remaining notes are on the crystal's structure and ground state.", "The gap in r²SCAN is typically 20 to 30% too narrow, by our tests."], "caution": "Some of these results are doubtful; see the notes after them.", "structure": {"cell": {"a": 7.767}, "sites": [["Sr", "4a", 0, 0, 0], ["N", "8c", 0.3412, 0.3412, 0.3412], ["O", "24d", 0.0273, 0.7296, 0.7806]], "relaxed_in": "r²SCAN", "starting_structure": "a measured one from the Crystallography Open Database"}, "values": {"host_band_gap_eV": 9.26, "stable_charges": [1, 0, -1], "transition_levels": [{"charges": "+1/0", "above_valence_band_eV": 3.38, "below_conduction_band_eV": 5.88}, {"charges": "0/-1", "above_valence_band_eV": 8.51, "below_conduction_band_eV": 0.75}]}, "ground_state": {"method": "r²SCAN", "program": "our DFT code", "energy_above_hull_meV_per_atom": 0, "magnetic_order": "none"}, "notes_on_the_results": {"notes": ["As the Fermi level rises through the gap, the defect's charge goes from +1 to 0, then −1. (+1/0) lies 3.38 eV above the valence-band top and 5.88 eV below the conduction-band bottom. (0/−1) lies 8.51 eV above the valence-band top and 0.75 eV below the conduction-band bottom.", "Counting from the valence-band top, the study from r²SCAN's energies, in HSE06's gap of 5.9 eV, has (+1/0) at 1.41 eV. That puts (+1/0) 4.47 eV below HSE06's conduction-band bottom.", "At a charge of +1, with one unpaired electron and 98% of the atoms' spin on one N and two O, its nearest N (at first 1.25 Å away) moves about 0.05 Å inwards. At a charge of 0, its nearest N (at first 1.25 Å away) moves about 0.25 Å inwards. At a charge of −1, with one unpaired electron and 64% of the atoms' spin on one N, its nearest N (at first 1.25 Å away) moves about 0.25 Å inwards.", "At a charge of −1, DD-RSH-CAM leaves a force of 4.7 eV/Å, net of any in the perfect cell, on an atom, so that state might gain up to some tenths of an eV by relaxing.", "In the study in r²SCAN, the last electron at a charge of −1 is bound hardly more deeply, if at all, than one that traps itself in the perfect crystal, which gains 1.58 eV with its self-interaction avoided. So it may belong or pass to the host, and that charge may not be stable. In our tests on nine oxides of Zn, Cd or main-group metals, DD-RSH-CAM's gap was always wider than the measured one, by 0.7 eV on average. So this gap may be too wide, and levels may lie nearer one edge or both than is given."]}, "run_times": {"this_property": ["Our DFT code, r²SCAN DFPT permittivity and Born charges with their ground state (36 atoms, 3×3×3 k-mesh, further k-points of its own for the field's response): 16 s on 16 vCPUs (AMD EPYC).", "Our DFT code, RPA@r²SCAN dielectric matrix at one q-point with its ground state (36 atoms, 1 k-point, 1,955 empty bands, 150 eV screening cutoff): 55 s on 16 vCPUs (AMD EPYC).", "Our DFT code, DD-RSH-CAM single point (36 atoms, 3×3×3 k-mesh): 94 s on 16 vCPUs (AMD EPYC).", "Our DFT code, DD-RSH-CAM's screened stand-in single point with band energies (36 atoms, 3×3×3 k-mesh, bands at 1 k-point): 61 s on 16 vCPUs (AMD EPYC 9R45).", "Our DFT code, r²SCAN single point (36 atoms, 3×3×3 k-mesh): 7 s on 4 vCPUs (Intel Xeon 6975P-C).", "Our DFT code, HSE06 single point (36 atoms, 3×3×3 k-mesh): 44 s on 16 vCPUs (AMD EPYC).", "Our DFT code, HSE06 single point with band energies (36 atoms, 3×3×3 k-mesh, bands at 1 k-point): 76 s on 16 vCPUs (AMD EPYC).", "Our DFT code, r²SCAN single point with band energies (36 atoms, 54 k-points, bands at 4 k-points): 16 s on 4 vCPUs (AMD EPYC).", "Our DFT code, r²SCAN DFPT Γ-point phonons, permittivity and Born charges with their ground state (36 atoms, 3×3×3 k-mesh, further k-points of its own for the field's response): 47 s on 16 vCPUs (AMD EPYC).", "pydefect, finite-size charge corrections, 13 runs: 2 to 3 s each on 4 vCPUs (AMD EPYC), summing to 37 s.", "Its runs, timed or not, include those on the perfect crystal, and the semilocal search for the defect's structures."]}}